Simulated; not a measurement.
{"formula": "CdGe2Br6", "space_group": "C2/m", "property": "relaxed structure and formation energy", "method": {"name": "r²SCAN+rVV10", "program": "dft", "known_error": "On layered crystals in our tests, it missed measured formation enthalpies by 0.08 eV per atom and volumes by 1.9% on average. Its competing phases and elements may have used any of our builds. Put on one zero, their energies agreed within 0.13 meV per atom in nine of ten, but about one magnetic run in fifty ended in another state."}, "notes": ["The hull is built from a list of measured and predicted phases of these elements, in the same method. Most of those were relaxed by a learned potential and then loosely by DFT, which in a few left the potential's cell as it was.", "A label such as Br1 counts that element's sites, in the structure's order.", "The formation energy is relative to hcp Cd, diamond Ge and solid Br₂.", "Our list of phases has no other structure of this formula, so none was compared.", "The gap of a halide in r²SCAN+rVV10 is typically 25 to 35% too narrow, by our tests."], "structure": {"cell": {"a": 14.396, "b": 3.985, "c": 9.364, "beta": 103.65}, "sites": [["Cd", "2a", 0, 0, 0], ["Ge", "4i", 0.333, 0, 0.6653], ["Br", "4i", 0.0263, 0, 0.3052], ["Br", "4i", 0.3079, 0, 0.3591], ["Br", "4i", 0.3622, 0, 0.9741]], "relaxed_in": "r²SCAN+rVV10", "before_relaxation": {"source": "a calculated one from the Alexandria database", "space_group": "C2/m", "cell": {"a": 15.061, "b": 4.06, "c": 10.462, "beta": 110.18}, "sites": [["Cd", "2a", 0, 0, 0], ["Ge", "4i", 0.3326, 0, 0.6648], ["Br", "4i", 0.0272, 0, 0.2821], ["Br", "4i", 0.3079, 0, 0.3836], ["Br", "4i", 0.3621, 0, 0.9496]]}}, "values": {"formation_energy_eV_per_atom": -0.712, "energy_above_hull_meV_per_atom": 13, "cohesive_energy_eV_per_atom": 2.75, "band_gap_eV": 2.71, "gap_is_direct": false, "least_direct_gap_eV": 2.78, "density_g_per_cm3": 4.69, "volume_Å3_per_atom": 29.0, "magnetic_order": "none", "dimensions_of_bonding": 2, "is_polar": false, "nearest_neighbours_Å": {"Cd–Br": 2.78, "Ge–Br": 2.8}, "neighbours": {"Cd": "6 Br (4 at 2.78 and 2 at 2.79 Å) [CdBr₆ octahedron]", "Ge": "6 Br (1 at 2.80, 4 at 2.81 and 1 at 2.82 Å) [GeBr₆ octahedron]", "Br1": "1 Cd at 2.79 Å and 2 Ge at 2.81 Å", "Br2": "3 Ge (1 at 2.80 and 2 at 2.81 Å)", "Br3": "2 Cd at 2.78 Å and 1 Ge at 2.82 Å"}, "shortest_distances_of_other_pairs_Å": {"Ge–Ge": 3.97, "Cd–Cd": 3.99}, "lowest_mixture_of_other_formulas": [{"formula": "GeBr2", "space_group": "P2_1/c", "share_of_atoms": 0.667, "formation_energy_eV_per_atom": -0.563, "structure_is_from": "the Materials Project"}, {"formula": "CdBr2", "space_group": "P6_3mc", "share_of_atoms": 0.333, "formation_energy_eV_per_atom": -1.048, "structure_is_from": "the Materials Project"}], "energy_above_that_mixture_meV_per_atom": 13}, "notes_on_the_results": {"notes": ["DFT reaches this structure both by itself and after a learned potential has taken the relaxation's first steps. No distortion of lower symmetry was looked for, except any that an order of spins or orbitals brings, so the crystal may be unstable against one.", "Through its 6 Br, Cd shares edges with 2 Cd and 4 Ge. Through its 6 Br, Ge shares edges with 2 Cd and 4 Ge.", "The strongest bonds, judged by their lengths, form layers, and the shortest contact between those is Br–Br at 3.85 Å.", "No moments survive from a start with parallel spins.", "The band gap is indirect, from a point near k = (0.87, 0, 0.23) to the zone-boundary point k = (1, 0, −0.5). At their nearest, the two edges' k-points lie 0.21 Å⁻¹ apart. The least direct gap lies at the zone-boundary point k = (1, 0, −0.5). Here k is in the reciprocal axes of the conventional cell."]}, "run_times": {"relaxation_and_ground_state": ["The learned potential PET-MAD, first guess at the structure, which DFT may not use (9 atoms): 11 s on 4 vCPUs (Intel Xeon).", "r²SCAN+rVV10 single point, 2 runs (9 atoms, 36 k-points, spin-polarised): 11 s each on 4 vCPUs.", "r²SCAN+rVV10 relaxation, 2 runs (9 atoms): 7 s (36 k-points, 9 steps) and 9 s (144 k-points, 2 steps) on 16 vCPUs (AMD EPYC).", "r²SCAN+rVV10 relaxation, 2 runs (9 atoms): 12 s (30 k-points, 5 steps) and 14 s (25 k-points, 6 steps) on 4 vCPUs (AMD EPYC).", "r²SCAN+rVV10 single point with band energies (9 atoms, 36 k-points, bands at 100 k-points): 7 s on 16 vCPUs (AMD EPYC).", "r²SCAN+rVV10 single point with band energies (9 atoms, 36 k-points, bands at 53 k-points): 9 s on 4 vCPUs (AMD EPYC).", "Together these used 11 vCPU-minutes."]}}